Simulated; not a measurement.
{"formula": "ScMg3Ni4", "space_group": "P4/mmm", "property": "magnetic moments under pressure", "method": {"name": "r²SCAN, from cells of slightly less and more volume with the shape and atoms relaxed, at 0 K", "program": "dft", "known_error": "In our tests of r²SCAN on three strongly magnetic metals, the net moment's fall with pressure was within 12% of the measured one in two of them, but three times too small in YFe₂, and in 29 crystals whose d ln m/d ln V was 1 or more, another meta-GGA found no magnetic order in half, and typically differed by a factor of two in the rest."}, "caution": "The crystal's structure or ground state is in some doubt; see the notes after the results.", "values": {"log_moment_slope_with_log_volume": 4.12, "hydrostatic_bulk_modulus_GPa": 97.1}, "structure": {"cell": {"a": 3.087, "c": 11.989}, "sites": [["Sc", "1a", 0, 0, 0], ["Mg", "1b", 0, 0, 0.5], ["Mg", "2g", 0, 0, 0.2543], ["Ni", "2h", 0.5, 0.5, 0.1267], ["Ni", "2h", 0.5, 0.5, 0.3765]], "relaxed_in": "r²SCAN", "starting_structure": "a calculated one from the Alexandria database"}, "ground_state": {"method": "r²SCAN", "program": "dft", "energy_above_hull_meV_per_atom": 101, "magnetic_order": "ferromagnetic"}, "notes_on_the_results": {"notes": ["With 2% less and more volume (steps of 0.02 in ln V), and the shape and atoms relaxed, in the same magnetic order, the pressure changes by +2.02 and −1.86 GPa, which is a bulk modulus of 97.1 GPa. Each 1% of volume changes a by 0.30% and c by 0.39%.", "The integral of the spin density's size, which is 0.16 μB per atom, changes by −8.29% when squeezed and by +8.19% when stretched, so d ln m/d ln V is 4.12. The net moment changes by −0.050 and +0.046 μB per formula unit.", "The remaining notes are on the crystal's structure and ground state.", "DFT often gives a metal weak moments that the real one lacks, so this one's may not be real."]}, "run_times": {"this_property": ["r²SCAN relaxation in a fixed cell, 5 runs (8 atoms, 726 k-points, spin-polarised): from 7 s (1 step) to 38 s (3 steps) on 16 vCPUs, summing to 1.9 min."]}}